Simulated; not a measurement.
{"formula": "BaRuO4", "space_group": "P2_1/c", "property": "infrared spectrum", "method": {"name": "r²SCAN, from the harmonic vibrations at Γ and the Born charges, with those charges from Berry phases, and with the electronic permittivity in HSE06", "program": "dft", "known_error": "In our tests of r²SCAN on 200 measured infrared and Raman lines of 41 crystals, half of the frequencies were within 1.6% and nine in ten within 7%, soft ones worst, but no intensity was compared with a measurement; none of those tests was on a magnet."}, "notes": ["In our tests HSE06's electronic permittivity was 5% below the measured one in MnO, and 7 to 25% below PBEsol+U's in four oxides.", "By symmetry, the optical modes are 18Ag + 18Bg, seen in Raman spectra alone; and 17Au + 16Bu, seen in infrared spectra alone.", "Only a few kinds of bond are examined in naming a mode's motion, so it may also stretch others.", "The lines are at their harmonic, transverse frequencies. Stability away from Γ wasn't calculated. Intensities are areas, averaged over directions and for a mole of the formula as it's written. A relative one has the largest as 100, and is null where symmetry forbids the line. Brackets give the direction of the field that is absorbed. Only the main shares of the kinetic energy are given.", "The remaining notes are on the crystal's structure and ground state.", "r²SCAN can choose the wrong magnetic order, or give one to a crystal that really has none."], "caution": "Some of these results are doubtful; see the notes after them.", "values": {"infrared_active_lines": 33, "strongest_line_cm-1": 754, "its_intensity_km_per_mol": 601, "total_intensity_km_per_mol": 3140, "highest_polar_longitudinal_frequency_cm-1": 867, "lines": [{"frequency_cm-1": 35, "symmetry": "Bg", "relative_intensity": null, "raman_active": true, "kinetic_energy": "Ba 52%, Ru 36%"}, {"frequency_cm-1": 47, "symmetry": "Ag", "relative_intensity": null, "raman_active": true, "kinetic_energy": "Ba 65%, Ru 25%"}, {"frequency_cm-1": 50, "symmetry": "Au (∥ b)", "relative_intensity": 0, "raman_active": false, "kinetic_energy": "Ba 61%, Ru 27%"}, {"frequency_cm-1": 51, "symmetry": "Ag", "relative_intensity": null, "raman_active": true, "kinetic_energy": "Ba 42%, Ru 32%, O 26%"}, {"frequency_cm-1": 52, "symmetry": "Bg", "relative_intensity": null, "raman_active": true, "kinetic_energy": "O 54%, Ru 24%, Ba 22%"}, {"frequency_cm-1": 62, "symmetry": "Ag", "relative_intensity": null, "raman_active": true, "kinetic_energy": "O 44%, Ru 29%, Ba 27%"}, {"frequency_cm-1": 62, "symmetry": "Bu (⊥ b)", "relative_intensity": 5, "raman_active": false, "kinetic_energy": "Ba 52%, Ru 27%, O 22%"}, {"frequency_cm-1": 69, "symmetry": "Au (∥ b)", "relative_intensity": 0, "raman_active": false, "kinetic_energy": "O 59%, Ba 26%"}, {"frequency_cm-1": 73, "symmetry": "Au (∥ b)", "relative_intensity": 0, "raman_active": false, "kinetic_energy": "Ba 53%, Ru 32%"}, {"frequency_cm-1": 76, "symmetry": "Bu (⊥ b)", "relative_intensity": 12, "raman_active": false, "kinetic_energy": "O 57%, Ru 23%, Ba 20%"}, {"frequency_cm-1": 76, "symmetry": "Bg", "relative_intensity": null, "raman_active": true, "kinetic_energy": "Ba 45%, Ru 32%, O 23%"}, {"frequency_cm-1": 81, "symmetry": "Bg", "relative_intensity": null, "raman_active": true, "kinetic_energy": "Ba 64%, O 21%"}, {"frequency_cm-1": 88, "symmetry": "Bu (⊥ b)", "relative_intensity": 1, "raman_active": false, "kinetic_energy": "O 76%, Ru 16%", "motion": "turns RuO₄ groups"}, {"frequency_cm-1": 90, "symmetry": "Ag", "relative_intensity": null, "raman_active": true, "kinetic_energy": "Ba 57%, O 39%"}, {"frequency_cm-1": 93, "symmetry": "Ag", "relative_intensity": null, "raman_active": true, "kinetic_energy": "Ba 46%, O 27%, Ru 27%"}, {"frequency_cm-1": 99, "symmetry": "Bg", "relative_intensity": null, "raman_active": true, "kinetic_energy": "O 73%"}, {"frequency_cm-1": 101, "symmetry": "Ag", "relative_intensity": null, "raman_active": true, "kinetic_energy": "Ru 39%, O 31%, Ba 30%", "motion": "shifts RuO₄ groups"}, {"frequency_cm-1": 106, "symmetry": "Au (∥ b)", "relative_intensity": 0, "raman_active": false, "kinetic_energy": "O 42%, Ba 30%, Ru 28%"}, {"frequency_cm-1": 110, "symmetry": "Bu (⊥ b)", "relative_intensity": 24, "raman_active": false, "kinetic_energy": "Ba 64%, O 24%"}, {"frequency_cm-1": 112, "symmetry": "Au (∥ b)", "relative_intensity": 14, "raman_active": false, "kinetic_energy": "Ba 43%, O 31%, Ru 26%"}, {"frequency_cm-1": 113, "symmetry": "Bg", "relative_intensity": null, "raman_active": true, "kinetic_energy": "Ba 34%, O 34%, Ru 32%"}, {"frequency_cm-1": 124, "symmetry": "Bu (⊥ b)", "relative_intensity": 8, "raman_active": false, "kinetic_energy": "Ba 40%, Ru 34%, O 26%"}, {"frequency_cm-1": 125, "symmetry": "Ag", "relative_intensity": null, "raman_active": true, "kinetic_energy": "O 58%, Ru 31%"}, {"frequency_cm-1": 140, "symmetry": "Bg", "relative_intensity": null, "raman_active": true, "kinetic_energy": "O 42%, Ba 34%, Ru 25%"}, {"frequency_cm-1": 142, "symmetry": "Au (∥ b)", "relative_intensity": 0, "raman_active": false, "kinetic_energy": "O 68%, Ru 18%", "motion": "turns RuO₄ groups"}, {"frequency_cm-1": 148, "symmetry": "Bg", "relative_intensity": null, "raman_active": true, "kinetic_energy": "O 50%, Ba 25%, Ru 25%"}, {"frequency_cm-1": 153, "symmetry": "Au (∥ b)", "relative_intensity": 0, "raman_active": false, "kinetic_energy": "O 73%", "motion": "turns RuO₄ groups"}, {"frequency_cm-1": 162, "symmetry": "Bu (⊥ b)", "relative_intensity": 2, "raman_active": false, "kinetic_energy": "O 79%, Ba 15%", "motion": "turns RuO₄ groups"}, {"frequency_cm-1": 167, "symmetry": "Au (∥ b)", "relative_intensity": 0, "raman_active": false, "kinetic_energy": "O 78%", "motion": "turns RuO₄ groups"}, {"frequency_cm-1": 167, "symmetry": "Ag", "relative_intensity": null, "raman_active": true, "kinetic_energy": "O 80%", "motion": "turns RuO₄ groups"}, {"frequency_cm-1": 173, "symmetry": "Bg", "relative_intensity": null, "raman_active": true, "kinetic_energy": "O 85%", "motion": "turns RuO₄ groups"}, {"frequency_cm-1": 180, "symmetry": "Ag", "relative_intensity": null, "raman_active": true, "kinetic_energy": "O 90%", "motion": "turns RuO₄ groups"}, {"frequency_cm-1": 182, "symmetry": "Bu (⊥ b)", "relative_intensity": 2, "raman_active": false, "kinetic_energy": "O 89%", "motion": "turns RuO₄ groups"}, {"frequency_cm-1": 224, "symmetry": "Au (∥ b)", "relative_intensity": 18, "raman_active": false, "kinetic_energy": "O 84%", "motion": "bends RuO₄ groups"}, {"frequency_cm-1": 229, "symmetry": "Ag", "relative_intensity": null, "raman_active": true, "kinetic_energy": "O 79%, Ru 20%", "motion": "bends RuO₄ groups"}, {"frequency_cm-1": 233, "symmetry": "Au (∥ b)", "relative_intensity": 2, "raman_active": false, "kinetic_energy": "O 86%", "motion": "bends RuO₄ groups"}, {"frequency_cm-1": 235, "symmetry": "Bg", "relative_intensity": null, "raman_active": true, "kinetic_energy": "O 92%", "motion": "bends RuO₄ groups"}, {"frequency_cm-1": 236, "symmetry": "Bu (⊥ b)", "relative_intensity": 12, "raman_active": false, "kinetic_energy": "O 82%, Ru 18%", "motion": "bends RuO₄ groups"}, {"frequency_cm-1": 241, "symmetry": "Bu (⊥ b)", "relative_intensity": 30, "raman_active": false, "kinetic_energy": "O 69%, Ru 29%", "motion": "bends RuO₄ groups"}, {"frequency_cm-1": 253, "symmetry": "Ag", "relative_intensity": null, "raman_active": true, "kinetic_energy": "O 81%, Ru 16%", "motion": "bends RuO₄ groups"}, {"frequency_cm-1": 266, "symmetry": "Bg", "relative_intensity": null, "raman_active": true, "kinetic_energy": "O 88%", "motion": "bends RuO₄ groups"}, {"frequency_cm-1": 270, "symmetry": "Bg", "relative_intensity": null, "raman_active": true, "kinetic_energy": "O 88%", "motion": "bends RuO₄ groups"}, {"frequency_cm-1": 271, "symmetry": "Ag", "relative_intensity": null, "raman_active": true, "kinetic_energy": "O 92%", "motion": "bends RuO₄ groups"}, {"frequency_cm-1": 271, "symmetry": "Bu (⊥ b)", "relative_intensity": 5, "raman_active": false, "kinetic_energy": "O 96%", "motion": "bends RuO₄ groups"}, {"frequency_cm-1": 274, "symmetry": "Au (∥ b)", "relative_intensity": 0, "raman_active": false, "kinetic_energy": "O 84%", "motion": "bends RuO₄ groups"}, {"frequency_cm-1": 280, "symmetry": "Bu (⊥ b)", "relative_intensity": 8, "raman_active": false, "kinetic_energy": "O 88%", "motion": "bends RuO₄ groups"}, {"frequency_cm-1": 281, "symmetry": "Ag", "relative_intensity": null, "raman_active": true, "kinetic_energy": "O 92%", "motion": "bends RuO₄ groups"}, {"frequency_cm-1": 284, "symmetry": "Au (∥ b)", "relative_intensity": 0, "raman_active": false, "kinetic_energy": "O 98%", "motion": "bends RuO₄ groups"}, {"frequency_cm-1": 285, "symmetry": "Bg", "relative_intensity": null, "raman_active": true, "kinetic_energy": "O 89%", "motion": "bends RuO₄ groups"}, {"frequency_cm-1": 299, "symmetry": "Ag", "relative_intensity": null, "raman_active": true, "kinetic_energy": "O 96%", "motion": "bends RuO₄ groups"}, {"frequency_cm-1": 319, "symmetry": "Au (∥ b)", "relative_intensity": 2, "raman_active": false, "kinetic_energy": "O 97%", "motion": "bends RuO₄ groups"}, {"frequency_cm-1": 324, "symmetry": "Bu (⊥ b)", "relative_intensity": 6, "raman_active": false, "kinetic_energy": "O 98%", "motion": "bends RuO₄ groups"}, {"frequency_cm-1": 329, "symmetry": "Bg", "relative_intensity": null, "raman_active": true, "kinetic_energy": "O 100%", "motion": "bends RuO₄ groups"}, {"frequency_cm-1": 745, "symmetry": "Bu (⊥ b)", "relative_intensity": 70, "raman_active": false, "kinetic_energy": "O 85%", "motion": "stretches Ru–O antisymmetrically"}, {"frequency_cm-1": 754, "symmetry": "Au (∥ b)", "relative_intensity": 100, "raman_active": false, "kinetic_energy": "O 85%, Ru 15%", "motion": "stretches Ru–O antisymmetrically"}, {"frequency_cm-1": 763, "symmetry": "Ag", "relative_intensity": null, "raman_active": true, "kinetic_energy": "O 87%", "motion": "stretches Ru–O antisymmetrically"}, {"frequency_cm-1": 773, "symmetry": "Ag", "relative_intensity": null, "raman_active": true, "kinetic_energy": "O 84%, Ru 16%", "motion": "stretches Ru–O antisymmetrically"}, {"frequency_cm-1": 775, "symmetry": "Bu (⊥ b)", "relative_intensity": 98, "raman_active": false, "kinetic_energy": "O 85%, Ru 15%", "motion": "stretches Ru–O antisymmetrically"}, {"frequency_cm-1": 782, "symmetry": "Au (∥ b)", "relative_intensity": 3, "raman_active": false, "kinetic_energy": "O 84%, Ru 16%", "motion": "stretches Ru–O antisymmetrically"}, {"frequency_cm-1": 783, "symmetry": "Ag", "relative_intensity": null, "raman_active": true, "kinetic_energy": "O 83%, Ru 17%", "motion": "stretches Ru–O antisymmetrically"}, {"frequency_cm-1": 788, "symmetry": "Bg", "relative_intensity": null, "raman_active": true, "kinetic_energy": "O 84%, Ru 16%", "motion": "stretches Ru–O antisymmetrically"}, {"frequency_cm-1": 793, "symmetry": "Bg", "relative_intensity": null, "raman_active": true, "kinetic_energy": "O 84%, Ru 16%", "motion": "stretches Ru–O antisymmetrically"}, {"frequency_cm-1": 803, "symmetry": "Bg", "relative_intensity": null, "raman_active": true, "kinetic_energy": "O 84%, Ru 16%", "motion": "stretches Ru–O antisymmetrically"}, {"frequency_cm-1": 811, "symmetry": "Au (∥ b)", "relative_intensity": 19, "raman_active": false, "kinetic_energy": "O 84%, Ru 16%", "motion": "stretches Ru–O antisymmetrically"}, {"frequency_cm-1": 813, "symmetry": "Bu (⊥ b)", "relative_intensity": 75, "raman_active": false, "kinetic_energy": "O 84%, Ru 16%", "motion": "stretches Ru–O antisymmetrically"}, {"frequency_cm-1": 850, "symmetry": "Bu (⊥ b)", "relative_intensity": 3, "raman_active": false, "kinetic_energy": "O 100%", "motion": "stretches Ru–O symmetrically"}, {"frequency_cm-1": 850, "symmetry": "Au (∥ b)", "relative_intensity": 2, "raman_active": false, "kinetic_energy": "O 100%", "motion": "stretches Ru–O symmetrically"}, {"frequency_cm-1": 852, "symmetry": "Bg", "relative_intensity": null, "raman_active": true, "kinetic_energy": "O 99%", "motion": "stretches Ru–O symmetrically"}, {"frequency_cm-1": 858, "symmetry": "Ag", "relative_intensity": null, "raman_active": true, "kinetic_energy": "O 100%", "motion": "stretches Ru–O symmetrically"}]}, "structure": {"cell": {"a": 7.259, "b": 7.825, "c": 9.084, "beta": 126.69}, "sites": [["Ba", "4e", 0.1707, 0.1571, 0.2771], ["Ru", "4e", 0.3103, 0.6698, 0.1965], ["O", "4e", 0.1079, 0.6602, 0.6124], ["O", "4e", 0.1976, 0.5028, 0.251], ["O", "4e", 0.3222, 0.621, 0.0111], ["O", "4e", 0.4034, 0.2264, 0.1272]], "relaxed_in": "r²SCAN", "starting_structure": "a calculated one from the Alexandria database"}, "ground_state": {"method": "r²SCAN", "program": "dft", "energy_above_hull_meV_per_atom": 2, "magnetic_order": "antiferromagnetic"}, "notes_on_the_results": {"notes": ["The second strongest line, at 775 cm⁻¹, is 98% as strong as the strongest, so a small error could make them change places.", "The Born charges, as means over directions and each element's atoms, are 3.02 for Ba, 3.58 for Ru and −1.65 for O. A line's dipole needn't follow from the mean Born charges, since their principal values run from −2.94 to −0.68 for O.", "The remaining notes are on the crystal's structure and ground state.", "Without a U, the gap in r²SCAN of a compound with moments on an open d shell can be several times too narrow.", "The ground state leaves out spin–orbit coupling, which is strong on Ru, and can change or remove the moments, and with them the order and any gap."]}, "run_times": {"this_property": ["r²SCAN finite-difference Γ-point phonons with their ground state (48 atoms, 36 k-points, spin-polarised): 33 min on 16 vCPUs (AMD EPYC).", "r²SCAN single point with Berry-phase polarisation, 37 runs (48 atoms, 80 k-points, spin-polarised): 6.2 to 18 min each on 16 vCPUs, summing to 9.2 h.", "HSE06 single point (48 atoms, 12 k-points, spin-polarised): 1.7 min on 16 vCPUs (AMD EPYC).", "HSE06 DFPT permittivity and Born charges with their ground state (48 atoms, 12 k-points, further k-points of its own for the field's response, spin-polarised): 25 min on 32 vCPUs (AMD EPYC).", "Together these used 170 vCPU-hours."]}}